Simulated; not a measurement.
{"series": "The ions of Ti(C5Me5)(OMe)ₙ, in the gas", "what_changes": "the number of OMe ligands, n", "about": "These values are gathered from the members' own records, and the series may have further members that aren't given here. A pair of members is compared in the methods that have both. The methods disagree on it if two put it in opposite orders, each by more than any stated margin, and it's otherwise too close to tell if one is within that margin. Signs are counted likewise. A percentage is null where the mean size is within the margin. Agreement between methods doesn't show that they're right.", "quantities": [{"quantity": "the vertical ionisation energy, in eV", "methods_and_checks": ["Single points in PySCF, in a triple-zeta basis with diffuse functions (quadruple zeta for CCSD(T)), on ωB97X-D3(BJ) structures, with a shared spin–orbit shift and, unless the value is vertical, zero-point energy. A member may never have been made. The check that follows covers only the members that are marked as within it. On 24 measured vertical ionisation energies of transition metals' compounds (d⁰ and d¹⁰ halides and oxides, metallocenes and two carbonyls), ωB97M-V is off by a mean of 0.22 eV (2.3%), which passes the limit of 5% that was set beforehand, as do its trends."], "members": [{"member": "Ti(C5Me5)", "note": "The doublet of Ti(C5Me5) lies too close to its quartet to be sure of its spin.", "ωB97M-V": 5.12, "PBE0-D3(BJ)": 5.18, "r²SCAN-D4": 5.16, "B2GP-PLYP-D3(BJ)": 5.22}, {"member": "Ti(C5Me5)(OMe)", "ωB97M-V": 5.56, "PBE0-D3(BJ)": 5.53, "r²SCAN-D4": 5.57, "B2GP-PLYP-D3(BJ)": 5.5}, {"member": "Ti(C5Me5)(OMe)2", "ωB97M-V": 6.17, "PBE0-D3(BJ)": 6.0, "r²SCAN-D4": 5.79, "B2GP-PLYP-D3(BJ)": 5.73}, {"member": "Ti(C5Me5)(OMe)3", "ωB97M-V": 7.76, "PBE0-D3(BJ)": 7.58, "r²SCAN-D4": 7.37, "B2GP-PLYP-D3(BJ)": 7.73}], "agreement": {"margin": 0.05, "all methods": {"on_each_member's_sign": {"agree": 4, "disagree": 0}, "on_each_pair's_order": {"agree": 6, "disagree": 0}}, "PBE0-D3(BJ) against ωB97M-V": {"on_each_member's_sign": {"agree": 4, "disagree": 0}, "on_each_pair's_order": {"agree": 6, "disagree": 0}, "mean_difference": -0.08, "mean_absolute_difference_as_percent_of_the_mean_size": 1.8, "mean_absolute_difference_in_changes_between_members_as_percent_of_their_mean_size": 10.1}, "r²SCAN-D4 against ωB97M-V": {"on_each_member's_sign": {"agree": 4, "disagree": 0}, "on_each_pair's_order": {"agree": 6, "disagree": 0}, "mean_difference": -0.18, "mean_absolute_difference_as_percent_of_the_mean_size": 3.3, "mean_absolute_difference_in_changes_between_members_as_percent_of_their_mean_size": 19.7}, "B2GP-PLYP-D3(BJ) against ωB97M-V": {"on_each_member's_sign": {"agree": 4, "disagree": 0}, "on_each_pair's_order": {"agree": 6, "disagree": 0}, "mean_difference": -0.107, "mean_absolute_difference_as_percent_of_the_mean_size": 2.6, "mean_absolute_difference_in_changes_between_members_as_percent_of_their_mean_size": 19.3}}}, {"quantity": "the adiabatic ionisation energy, in eV", "methods_and_checks": ["Single points in PySCF, in a triple-zeta basis with diffuse functions (quadruple zeta for CCSD(T)), on ωB97X-D3(BJ) structures, with a shared spin–orbit shift and, unless the value is vertical, zero-point energy. A member may never have been made. Each ion has the lowest form that any start reached. Other isomers weren't searched for, and may lie lower. The check that follows covers only the members that are marked as within it. On 23 measured adiabatic ionisation energies of transition metals' compounds (small oxides, carbonyls, Cp compounds and three monofluorides), ωB97M-V is off by a mean of 0.22 eV (2.9%), which passes the limit of 5% that was set beforehand, as do its trends."], "members": [{"member": "Ti(C5Me5)", "note": "The doublet of Ti(C5Me5) lies too close to its quartet to be sure of its spin.", "ωB97M-V": 5.07, "PBE0-D3(BJ)": 5.11, "r²SCAN-D4": 5.11, "B2GP-PLYP-D3(BJ)": 5.17}, {"member": "Ti(C5Me5)(OMe)", "ωB97M-V": 5.48, "PBE0-D3(BJ)": 5.44, "r²SCAN-D4": 5.48, "B2GP-PLYP-D3(BJ)": 5.42}, {"member": "Ti(C5Me5)(OMe)2", "ωB97M-V": 6.02, "PBE0-D3(BJ)": 5.86, "r²SCAN-D4": 5.71, "B2GP-PLYP-D3(BJ)": 5.62}, {"member": "Ti(C5Me5)(OMe)3", "ωB97M-V": 7.06, "PBE0-D3(BJ)": 6.91, "r²SCAN-D4": 6.78, "B2GP-PLYP-D3(BJ)": 7.05}], "agreement": {"margin": 0.05, "all methods": {"on_each_member's_sign": {"agree": 4, "disagree": 0}, "on_each_pair's_order": {"agree": 6, "disagree": 0}}, "PBE0-D3(BJ) against ωB97M-V": {"on_each_member's_sign": {"agree": 4, "disagree": 0}, "on_each_pair's_order": {"agree": 6, "disagree": 0}, "mean_difference": -0.0775, "mean_absolute_difference_as_percent_of_the_mean_size": 1.7, "mean_absolute_difference_in_changes_between_members_as_percent_of_their_mean_size": 10.9}, "r²SCAN-D4 against ωB97M-V": {"on_each_member's_sign": {"agree": 4, "disagree": 0}, "on_each_pair's_order": {"agree": 6, "disagree": 0}, "mean_difference": -0.137, "mean_absolute_difference_as_percent_of_the_mean_size": 2.7, "mean_absolute_difference_in_changes_between_members_as_percent_of_their_mean_size": 20.4}, "B2GP-PLYP-D3(BJ) against ωB97M-V": {"on_each_member's_sign": {"agree": 4, "disagree": 0}, "on_each_pair's_order": {"agree": 6, "disagree": 0}, "mean_difference": -0.0925, "mean_absolute_difference_as_percent_of_the_mean_size": 2.4, "mean_absolute_difference_in_changes_between_members_as_percent_of_their_mean_size": 23.8}}}, {"quantity": "the adiabatic electron affinity, in eV", "methods_and_checks": ["Single points in PySCF, in a triple-zeta basis with diffuse functions (quadruple zeta for CCSD(T)), on ωB97X-D3(BJ) structures, with a shared spin–orbit shift and, unless the value is vertical, zero-point energy. A member may never have been made. Each ion has the lowest form that any start reached. Other isomers weren't searched for, and may lie lower. The check that follows covers only the members that are marked as within it. On 36 measured adiabatic electron affinities of transition metals' compounds (mostly oxides and carbonyls, with only two halides), ωB97M-V is off by a mean of 0.20 eV (9.8%), which passes the limit of 12% that was set beforehand, as do its trends."], "members": [{"member": "Ti(C5Me5)", "note": "The methods disagree on the spin of Ti(C5Me5)⁻: the quintet is lower in r²SCAN-D4, by up to 0.09 eV. The relaxed Ti(C5Me5)⁻ is taken as the triplet in every method. The doublet of Ti(C5Me5) lies too close to its quartet to be sure of its spin.", "ωB97M-V": 0.56, "PBE0-D3(BJ)": 0.34, "r²SCAN-D4": 0.32, "B2GP-PLYP-D3(BJ)": 0.45}, {"member": "Ti(C5Me5)(OMe)", "note": "The methods disagree on the spin of Ti(C5Me5)(OMe)⁻: the quartet is lower in PBE0-D3(BJ) and r²SCAN-D4, by up to 0.07 eV. The relaxed Ti(C5Me5)(OMe)⁻ is taken as the doublet in every method. Ti(C5Me5)(OMe)⁻ holds its electron so weakly that more diffuse functions might bind it markedly more. Its own record has more doubts.", "ωB97M-V": 0.13, "PBE0-D3(BJ)": 0.07, "r²SCAN-D4": 0.13, "B2GP-PLYP-D3(BJ)": -0.08}, {"member": "Ti(C5Me5)(OMe)2", "note": "In ωB97M-V the anion lies above the neutral and a free electron, so it's at best metastable. The methods disagree on the spin of Ti(C5Me5)(OMe)2⁻: the triplet is lower in PBE0-D3(BJ), by up to 0.03 eV. The relaxed Ti(C5Me5)(OMe)2⁻ is taken as the singlet in every method. Ti(C5Me5)(OMe)2⁻ holds its electron so weakly that more diffuse functions might bind it markedly more.", "ωB97M-V": -0.05, "PBE0-D3(BJ)": -0.17, "r²SCAN-D4": -0.05, "B2GP-PLYP-D3(BJ)": -0.1}, {"member": "Ti(C5Me5)(OMe)3", "ωB97M-V": 0.57, "PBE0-D3(BJ)": 0.39, "r²SCAN-D4": 0.18, "B2GP-PLYP-D3(BJ)": 0.14}], "agreement": {"margin": 0.05, "all methods": {"on_each_member's_sign": {"agree": 2, "disagree": 1, "too_close_to_tell": 1}, "on_each_pair's_order": {"agree": 3, "disagree": 0, "too_close_to_tell": 3}}, "PBE0-D3(BJ) against ωB97M-V": {"on_each_member's_sign": {"agree": 3, "disagree": 0, "too_close_to_tell": 1}, "on_each_pair's_order": {"agree": 5, "disagree": 0, "too_close_to_tell": 1}, "mean_difference": -0.145, "mean_absolute_difference_as_percent_of_the_mean_size": 44.3, "mean_absolute_difference_in_changes_between_members_as_percent_of_their_mean_size": 23.6}, "r²SCAN-D4 against ωB97M-V": {"on_each_member's_sign": {"agree": 3, "disagree": 0, "too_close_to_tell": 1}, "on_each_pair's_order": {"agree": 4, "disagree": 0, "too_close_to_tell": 2}, "mean_difference": -0.158, "mean_absolute_difference_as_percent_of_the_mean_size": 48.1, "mean_absolute_difference_in_changes_between_members_as_percent_of_their_mean_size": 61.6}, "B2GP-PLYP-D3(BJ) against ωB97M-V": {"on_each_member's_sign": {"agree": 2, "disagree": 1, "too_close_to_tell": 1}, "on_each_pair's_order": {"agree": 4, "disagree": 0, "too_close_to_tell": 2}, "mean_difference": -0.2, "mean_absolute_difference_as_percent_of_the_mean_size": 61.1, "mean_absolute_difference_in_changes_between_members_as_percent_of_their_mean_size": 54.1}}}, {"quantity": "the peak of the total cross section for ionisation by electrons, in Å²", "methods_and_checks": ["The binary-encounter-Bethe (BEB) model, on PySCF's Hartree–Fock orbitals with its threshold moved to DFT's ionisation energy, or on G₀W₀'s levels from ωB97X-D3(BJ). Both have core potentials beyond Ne. On 1 measured peak cross section of a transition metal's compound, BEB on Hartree–Fock's levels is off by 0.30 Å² (2.0%), but that is too few to judge."], "members": [{"member": "Ti(C5Me5)", "note": "The doublet of Ti(C5Me5) lies too close to its quartet to be sure of its spin.", "BEB on Hartree–Fock's levels": 28.2, "BEB on G₀W₀'s levels": 32.1}, {"member": "Ti(C5Me5)(OMe)", "BEB on Hartree–Fock's levels": 32.0, "BEB on G₀W₀'s levels": 37.0}, {"member": "Ti(C5Me5)(OMe)2", "BEB on Hartree–Fock's levels": 35.5, "BEB on G₀W₀'s levels": 41.3}, {"member": "Ti(C5Me5)(OMe)3", "BEB on Hartree–Fock's levels": 39.4, "BEB on G₀W₀'s levels": 46.2}], "agreement": {"BEB on G₀W₀'s levels against BEB on Hartree–Fock's levels": {"on_each_member's_sign": {"agree": 4, "disagree": 0}, "on_each_pair's_order": {"agree": 6, "disagree": 0}, "mean_difference": 5.38, "mean_absolute_difference_as_percent_of_the_mean_size": 15.9, "mean_absolute_difference_in_changes_between_members_as_percent_of_their_mean_size": 25.6}}}, {"quantity": "the mean static electronic polarisability, in Å³", "methods_and_checks": ["ωB97M-V without its VV10 term, in PySCF, with all electrons in x2c-TZVPPall and diffuse functions. The polarisability is the electronic part alone, from the dipole in small static fields. The check that follows covers only the members that are marked as within it. On 16 measured polarisabilities (of hydrides, halides, three metallocenes and OsO4), ωB97M-V is off by a mean of 0.31 Å³ (3.6%), which passes the limit of 6% that was set beforehand, as do its trends."], "members": [{"member": "Ti(C5Me5)", "note": "The doublet of Ti(C5Me5) lies too close to its quartet to be sure of its spin.", "ωB97M-V": 30.3}, {"member": "Ti(C5Me5)(OMe)", "ωB97M-V": 25.7}, {"member": "Ti(C5Me5)(OMe)2", "ωB97M-V": 27.1}, {"member": "Ti(C5Me5)(OMe)3", "ωB97M-V": 30.0}]}]}